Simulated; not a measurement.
{"formula": "K3Na2SnP3", "space_group": "Cmce", "property": "point defect", "of": {"defect": "Mg on Na's site", "site": ["Na", "8d", 0.2446, 0, 0]}, "method": {"name": "HSE06 supercell at one k-point, with the atoms held where r²SCAN+rVV10 left them after a search in PBEsol, and corrected for its size", "program": "VASP 6.6.1, with our DFT code for the band gap and the permittivities, and pydefect 0.10.1 for the correction"}, "notes": ["VASP then ran HSE06 on three of the defect's structures and on the perfect cell, with the atoms held. Those are the states that were stable in r²SCAN or might become so, and the hybrid hasn't tested any other charge. The valence-band top is the perfect cell's highest level, moved by r²SCAN's step from its k-point to the true top, and the gap of 1.8 eV is HSE06's by our DFT code. These values leave out spin–orbit coupling, which hardly changes the ground state's gap.", "Only the nearest neighbours are listed, so longer bonds may be left out.", "The remaining notes are on the crystal's structure and ground state.", "The gap in r²SCAN+rVV10 is typically 20 to 30% too narrow, by our tests."], "caution": "Some of these results are doubtful; see the notes after them.", "structure": {"cell": {"a": 19.827, "b": 6.617, "c": 14.904}, "sites": [["K", "8f", 0, 0.2359, 0.1802], ["K", "16g", 0.1673, 0.228, 0.8239], ["Na", "8d", 0.0808, 0, 0], ["Na", "8d", 0.2446, 0, 0], ["Sn", "8d", 0.4114, 0, 0], ["P", "8f", 0, 0.2043, 0.407], ["P", "16g", 0.1583, 0.2205, 0.604]], "relaxed_in": "r²SCAN+rVV10", "starting_structure": "a calculated one from the Materials Project"}, "values": {"host_band_gap_eV": 1.82, "stable_charges": [1, 0], "further_charges_may_be_stable": true, "transition_levels": [{"charges": "+1/0", "above_valence_band_eV": null, "below_conduction_band_eV": null}]}, "ground_state": {"method": "r²SCAN+rVV10", "program": "our DFT code", "energy_above_hull_meV_per_atom": 0, "magnetic_order": "none"}, "notes_on_the_results": {"notes": ["Charges from +1 to −1 were calculated, in a supercell of 72 atoms whose images lie 10.5 Å apart. There, at one mean-value k-point, away from Γ, VASP relaxed ten defect structures with PBEsol, and then, with r²SCAN+rVV10, the best at each charge that the defect held. A relaxation stops, often at its first step in the second functional, once it is predicted to gain under 4 meV more in the first or 8 meV in the second, and that gain is counted. One that runs out of steps may have up to 50 meV left. The size correction (after Kumagai and Oba) uses a static permittivity of 8.6 to 13.2 by axis. Of two sites it is on the one that is lowest at a charge of +1, by 0.12 eV in PBEsol. Its other charges were started only there, and on another site its levels may differ.", "As the Fermi level rises through the gap, the defect's charge goes from +1 to 0. (+1/0) isn't settled: at a charge of 0, the study in r²SCAN, with self-interaction taken out, traps its electron, and the hybrid binds it less than that study does, and by under 0.6 eV if at all, on a structure from that study. It isn't known whether the defect can turn negative.", "Counting from the valence-band top, the study from r²SCAN+rVV10's energies, in the same gap, has (+1/0) at 1.39 eV. That study's energy at a charge of 0 isn't plain r²SCAN's, whose self-interaction tends to spread a carrier. The trapped electron's energy is taken from its orbital, as calculated in the same structure without that carrier. Not all of that study's levels are settled.", "At a charge of +1, it has 4 P at 2.66 to 2.75 Å, 3 Na at 3.30 to 3.37 Å, 1 Sn at 3.33 Å and 2 K at 3.46 Å, where Na had 4 P at 2.87 to 2.96 Å, 3 Na at 3.25 to 3.32 Å, 1 Sn at 3.31 Å and 2 K at 3.39 Å.", "With self-interaction taken out, the study in r²SCAN traps an electron 0.44 eV from the conduction-band bottom, at a charge of 0. Methods can differ by half an eV or more on such a carrier, even on one structure.", "At a charge of −1 the extra electrons spread widely from each of the search's usual starting structures that settled in PBEsol, whose conduction band lies too low. So three distorted starting structures were relaxed again at a k-point where that band lies 0.10 eV higher. The lowest structure that kept those electrons localised was relaxed in r²SCAN+rVV10 at the usual k-point, and kept them there too.", "These further numbers aren't settled. A state at a charge of 0 isn't counted, since a carrier is bound less than in r²SCAN with its self-interaction taken out. If it is counted, then by HSE06's own states, at +1 and 0, (+1/0) lies 0.02 eV inside the conduction band.", "No starting structure put a second electron into the first one's distortion, so a state with two may lie lower than any here, which would deepen its level or add one."], "on_the_method": {"known_error": "Twenty donors' levels were 0.13 eV from measured ones on average, but the eight deeper than 0.1 eV were 0.3 off and the worst 1.2."}}, "run_times": {"this_property": ["Our DFT code, r²SCAN single point (36 atoms, 12 k-points): 25 s on 4 vCPUs (AMD EPYC).", "Our DFT code, r²SCAN single point (36 atoms, 48 k-points): 17 s on 16 vCPUs (AMD EPYC).", "Our DFT code, r²SCAN single point with band energies, 3 runs (36 atoms): from 10 s (24 k-points, bands at 4 k-points) to 27 s (12 k-points, bands at 59 k-points) on 16 vCPUs (AMD EPYC), summing to 57 s.", "Our DFT code, HSE06 single point with band energies (36 atoms, 6 k-points, bands at 2 k-points): 2.8 min on 32 vCPUs (Intel Xeon).", "Our DFT code, r²SCAN DFPT Γ-point phonons, permittivity and Born charges with their ground state (36 atoms, 16 k-points, further k-points of its own for the field's response): 3.0 min on 16 vCPUs (AMD EPYC).", "pydefect, finite-size charge corrections, 17 runs: 2 to 4 s each on 4 vCPUs, summing to 40 s.", "Its runs, timed or not, include those on the perfect crystal, and the semilocal search for the defect's structures."]}}